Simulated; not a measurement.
{"material": "amorphous SiO₂/largely crystalline HfO₂ with an oxide layer of 75% Tc and 25% Ba", "family": "dipole layers between amorphous silica and largely crystalline hafnia", "design": {"dopant": "Tc", "codopant": "Ba", "share": 25}, "added_cations_1e14_per_cm2": {"Ba": 1.81, "Tc": 5.44}, "method": "Learned potentials made this structure. NEP89 quenched the two films, and PET-MAD relaxed them, and then, with every mass set to 25 u, melted the middle of the stack at 5000 K, held it at 3200 K for 4.5 ps, cooled it to 1400 K in 9 ps and then to 100 K, and relaxed it. r²SCAN at 500 eV (PAW, Γ point, dipole correction) then relaxed it for up to 12 steps, towards 0.12 eV/Å. Atoms tagged 0 stayed where the potentials put them, and those tagged 2 moved as one body. The undoped stacks' and crystalline oxides' values were calculated beforehand in the DFT code, with the same PAW files. A threshold shift is the vacuum step of a blank, which is the same stack with a layer of HfO₂, less this stack's. In trials with Tc alone, no chain of bonds joined the silica to the hafnia in 8 of 11 cells. The shift of such a cell is that of two separate faces with the oxide between them, and not of a bonded gate stack.", "check_against_measurements": "This method missed its check: for six elements, differences between mean shifts were 0.32 V off, where 0.25 was allowed and predicting no change gives 0.44. That supports a large change's direction, and not its size. The other quantities are unchecked. No measured shift was compared for Ba. No measured shift was compared for Tc.", "limits": "There is no silicon channel, gate metal or fixed charge, and the layer was put at the interface by hand. The potentials have no explicit long-range electrostatics. PET-MAD's energies favour large dipoles more than r²SCAN's do, so it probably exaggerates differences between layers. The slab's free faces can set its gap. The melt's height is fixed by an assumed volume for each oxide, which the added thickness mostly repeats.", "note": "This is one small glass. Its step scatters from glass to glass by 0.6 to 1.2 V, depending on the layer, so only the mean of many is a prediction. A state's shares are as the DFT code divides it among the atoms, and another division would give other shares.", "zero_of_the_shifts": "The blank only adds HfO₂ to HfO₂, which should shift nothing, yet its vacuum step lies 0.26 ± 0.05 V from that of the stack with no layer, for an unknown cause. So the zero of these shifts is unsure by about that much, and those from the blank were mostly more negative than the measured ones.", "left_out_of_the_mean_because": "the gap was under 0.2 eV", "r2SCAN": {"vacuum_step_hafnia_less_silica_eV": -2.2, "slab_gap_eV": 0.037, "highest_filled_state_shares": {"O": 0.94, "Si": 0.04, "Hf": 0.0, "Tc": 0.0, "Ba": 0.02}, "lowest_empty_state_shares": {"O": 0.47, "Si": 0.0, "Hf": 0.03, "Tc": 0.5, "Ba": 0.0}, "threshold_shift_V": 1.194, "largest_force_left_eV_per_angstrom": 0.094, "dopants": {"Ba": {"effective_coordination_number": 5.8, "oxygen_bond_angstrom": 2.728, "share_of_its_oxygens_on_Si": 0.36, "share_of_its_oxygens_on_Hf": 0.18}, "Tc": {"effective_coordination_number": 3.96, "oxygen_bond_angstrom": 1.733, "share_of_its_oxygens_on_Si": 0.0, "share_of_its_oxygens_on_Hf": 0.52}}, "Si_O_Si_bridges": 47, "oxygens_on_one_Si": 2, "O_O_bonds": 0}, "structure_from_the_learned_potentials": {"cell_angstrom": [10.5, 10.5, 32.0], "elements": "O Si O Si O O O O O O Si O Si O O O O Si O Si O O O Si O O Si O O O O Si Si Si O O Si O Si O O O O O O O Si Si Si O Si O Si Si O Si O O O O Si O Si Si O O O O O O Si O O Hf O O Hf Hf Hf Hf O Hf O O Hf O Hf Hf Hf Hf O Hf O O O Hf O O Hf Hf O O O O O O O O O O O Hf Hf O O O O O Hf O Hf Hf O Hf Hf O O O Hf O O O O O O O Hf O O O O O O O O O O O O O O O Tc Tc O O Tc O O Ba Tc O O O O O O O Ba Tc O O Tc O O", "tags": "0111001110100100101001000110011000001110001100011101000001111011111110112112122221121222211112211221122221221212112122212112111222211211111212111111111111111111111111111111111", "positions_angstrom": [[3.092, 1.121, 7.743], [9.183, 9.61, 12.999], [5.285, 5.465, 10.083], [6.56, 9.425, 11.271], [2.183, 6.984, 5.952], [3.866, 6.94, 7.992], [1.755, 2.329, 9.628], [10.426, 7.402, 10.678], [8.8, 0.702, 13.196], [9.058, 6.115, 8.661], [1.002, 0.269, 11.446], [5.565, 9.463, 7.585], [1.804, 0.98, 8.708], [9.138, 8.706, 14.297], [3.583, 2.873, 5.929], [0.832, 9.074, 6.59], [8.411, 1.741, 10.658], [8.568, 6.41, 7.151], [0.134, 1.658, 11.647], [7.041, 9.083, 8.146], [3.903, 4.361, 8.226], [6.801, 5.389, 12.454], [1.005, 6.893, 8.263], [4.42, 4.039, 6.712], [9.868, 6.897, 6.261], [5.471, 8.523, 11.949], [5.529, 1.916, 10.839], [9.535, 0.22, 5.582], [8.294, 2.97, 8.212], [0.269, 5.088, 10.361], [1.445, 10.343, 9.889], [8.001, 0.454, 6.115], [0.483, 0.132, 6.317], [3.167, 1.306, 6.138], [6.786, 10.088, 5.377], [8.024, 4.979, 6.528], [2.746, 5.259, 11.75], [5.579, 3.258, 11.811], [8.228, 4.657, 12.093], [7.524, 7.674, 7.393], [7.779, 2.079, 5.936], [0.487, 0.898, 7.764], [6.934, 9.023, 9.719], [9.335, 5.767, 12.523], [7.997, 10.326, 7.644], [5.934, 3.531, 6.918], [3.774, 6.914, 6.348], [7.808, 2.89, 9.719], [2.62, 2.244, 11.013], [0.196, 9.635, 12.266], [7.532, 3.424, 6.86], [4.2, 5.494, 12.457], [3.947, 5.738, 9.099], [5.308, 9.598, 5.988], [4.627, 8.132, 5.636], [0.841, 7.464, 6.74], [4.285, 0.281, 5.57], [6.277, 2.449, 9.514], [4.024, 1.804, 10.38], [8.009, 9.132, 11.983], [9.114, 1.845, 12.122], [4.343, 5.45, 5.884], [10.466, 6.382, 9.379], [5.476, 4.885, 11.613], [8.016, 4.303, 10.515], [1.526, 6.009, 12.525], [2.545, 3.662, 11.764], [2.801, 5.874, 10.232], [2.735, 5.158, 18.202], [1.712, 0.873, 5.505], [0.153, 6.114, 11.671], [8.33, 3.725, 17.777], [3.811, 3.072, 24.616], [6.64, 5.203, 21.072], [5.099, 4.818, 22.706], [9.011, 8.318, 26.571], [6.67, 1.082, 21.162], [10.308, 3.067, 26.199], [2.397, 8.32, 25.098], [5.06, 3.068, 26.2], [6.532, 10.068, 24.809], [3.658, 10.18, 22.406], [8.28, 2.121, 15.497], [9.06, 6.567, 24.613], [9.465, 10.24, 22.487], [9.011, 1.32, 26.571], [10.308, 6.567, 26.199], [10.309, 10.067, 26.2], [7.645, 1.318, 25.095], [5.672, 7.03, 17.996], [0.272, 10.352, 20.591], [1.275, 3.048, 22.223], [4.31, 0.347, 17.125], [9.06, 10.066, 24.613], [3.762, 8.32, 26.574], [6.793, 8.405, 21.251], [3.477, 3.091, 21.119], [3.762, 4.824, 26.575], [2.396, 4.821, 25.099], [9.516, 3.232, 19.392], [0.198, 6.482, 20.853], [0.952, 4.818, 26.621], [3.762, 1.321, 26.573], [9.012, 4.819, 26.572], [1.283, 6.57, 24.81], [5.566, 9.82, 21.981], [9.062, 3.068, 24.612], [6.205, 8.317, 26.619], [8.003, 6.8, 20.97], [6.533, 3.067, 24.81], [8.486, 1.984, 20.605], [5.059, 10.067, 26.2], [4.41, 9.83, 18.925], [4.029, 8.131, 17.935], [6.204, 1.317, 26.622], [10.31, 8.432, 22.595], [1.282, 3.068, 24.812], [1.283, 10.07, 24.811], [7.646, 4.818, 25.095], [7.844, 1.298, 23.02], [2.395, 1.319, 25.099], [9.314, 6.699, 22.525], [2.931, 8.299, 22.898], [7.645, 8.318, 25.096], [3.645, 6.444, 22.453], [2.616, 4.608, 22.983], [5.101, 1.486, 22.757], [3.811, 10.069, 24.615], [5.059, 6.567, 26.199], [6.532, 6.567, 24.808], [3.811, 6.571, 24.615], [7.796, 4.926, 23.006], [7.832, 8.212, 23.05], [0.954, 8.318, 26.623], [8.514, 4.386, 20.651], [2.565, 1.452, 22.946], [8.751, 3.154, 22.44], [5.375, 6.942, 21.656], [10.372, 4.432, 22.656], [0.954, 1.317, 26.623], [3.283, 1.224, 14.649], [6.204, 4.817, 26.621], [3.243, 9.993, 20.517], [10.357, 1.652, 22.621], [2.726, 5.99, 20.627], [5.822, 0.091, 14.708], [8.076, 9.98, 21.05], [6.001, 3.495, 16.125], [1.783, 6.399, 15.87], [10.034, 1.438, 18.308], [6.128, 0.532, 11.385], [9.747, 9.172, 18.256], [4.253, 0.059, 15.369], [4.407, 3.13, 22.533], [3.658, 8.994, 15.04], [0.761, 3.098, 20.352], [1.27, 6.109, 19.563], [1.772, 10.298, 18.232], [6.162, 3.143, 21.464], [9.517, 7.263, 16.206], [7.685, 3.552, 16.128], [5.685, 0.786, 19.542], [6.063, 8.57, 19.35], [2.891, 3.915, 15.717], [2.371, 0.954, 12.005], [5.986, 5.509, 19.263], [8.694, 3.272, 12.789], [1.355, 7.509, 18.654], [6.105, 7.638, 14.126], [0.213, 10.429, 18.87], [8.234, 4.902, 15.204], [7.041, 7.384, 16.716], [3.001, 5.391, 16.498], [4.612, 6.032, 16.239], [0.197, 5.04, 18.651]]}, "structure_after_r2SCAN": {"cell_angstrom": [10.5, 10.5, 32.0], "elements": "O Si O Si O O O O O O Si O Si O O O O Si O Si O O O Si O O Si O O O O Si Si Si O O Si O Si O O O O O O O Si Si Si O Si O Si Si O Si O O O O Si O Si Si O O O O O O Si O O Hf O O Hf Hf Hf Hf O Hf O O Hf O Hf Hf Hf Hf O Hf O O O Hf O O Hf Hf O O O O O O O O O O O Hf Hf O O O O O Hf O Hf Hf O Hf Hf O O O Hf O O O O O O O Hf O O O O O O O O O O O O O O O Tc Tc O O Tc O O Ba Tc O O O O O O O Ba Tc O O Tc O O", "tags": "0111001110100100101001000110011000001110001100011101000001111011111110112112122221121222211112211221122221221212112122212112111222211211111212111111111111111111111111111111111", "positions_angstrom": [[3.092, 1.121, 7.743], [9.241, 9.673, 12.996], [5.291, 5.48, 10.085], [6.601, 9.46, 11.27], [2.183, 6.984, 5.952], [3.866, 6.94, 7.992], [1.754, 2.333, 9.628], [10.433, 7.427, 10.665], [8.867, 0.757, 13.24], [9.058, 6.115, 8.661], [1.022, 0.298, 11.43], [5.565, 9.463, 7.585], [1.804, 0.98, 8.708], [9.2, 8.736, 14.274], [3.583, 2.873, 5.929], [0.832, 9.074, 6.59], [8.376, 1.751, 10.698], [8.568, 6.41, 7.151], [0.128, 1.675, 11.602], [7.041, 9.083, 8.146], [3.903, 4.361, 8.226], [6.815, 5.408, 12.443], [1.005, 6.893, 8.263], [4.42, 4.039, 6.712], [9.868, 6.897, 6.261], [5.583, 8.505, 12.01], [5.532, 1.936, 10.851], [9.535, 0.22, 5.582], [8.294, 2.97, 8.212], [0.277, 5.105, 10.355], [1.472, 10.348, 9.894], [8.001, 0.454, 6.115], [0.483, 0.132, 6.317], [3.167, 1.306, 6.138], [6.786, 10.088, 5.377], [8.024, 4.979, 6.528], [2.752, 5.276, 11.75], [5.613, 3.28, 11.814], [8.238, 4.688, 12.052], [7.524, 7.674, 7.393], [7.779, 2.079, 5.936], [0.487, 0.898, 7.764], [6.946, 9.04, 9.728], [9.334, 5.804, 12.483], [7.997, 10.326, 7.644], [5.934, 3.531, 6.918], [3.774, 6.914, 6.348], [7.803, 2.886, 9.715], [2.617, 2.275, 11.015], [0.235, 9.668, 12.271], [7.532, 3.424, 6.86], [4.202, 5.487, 12.46], [3.947, 5.738, 9.099], [5.308, 9.598, 5.988], [4.627, 8.132, 5.636], [0.841, 7.464, 6.74], [4.285, 0.281, 5.57], [6.277, 2.433, 9.513], [4.027, 1.846, 10.4], [8.059, 9.211, 11.983], [9.132, 1.884, 12.129], [4.343, 5.45, 5.884], [10.462, 6.394, 9.371], [5.48, 4.905, 11.615], [8.021, 4.31, 10.489], [1.532, 6.04, 12.517], [2.515, 3.684, 11.775], [2.806, 5.878, 10.232], [3.025, 5.595, 18.411], [1.712, 0.873, 5.505], [0.167, 6.14, 11.652], [8.716, 4.268, 17.8], [4.244, 3.64, 24.687], [7.04, 5.768, 21.157], [5.514, 5.364, 22.837], [9.444, 8.887, 26.641], [7.079, 1.661, 21.195], [10.741, 3.636, 26.269], [2.83, 8.888, 25.168], [5.493, 3.636, 26.271], [6.965, 10.636, 24.879], [4.084, 10.736, 22.468], [8.906, 2.613, 15.559], [9.494, 7.135, 24.684], [9.856, 10.82, 22.532], [9.444, 1.889, 26.641], [10.741, 7.135, 26.269], [10.742, 10.635, 26.27], [8.078, 1.886, 25.166], [5.974, 7.519, 18.108], [0.655, 10.905, 20.573], [1.71, 3.608, 22.254], [4.816, 0.78, 17.051], [9.493, 10.635, 24.684], [4.195, 8.889, 26.645], [7.174, 8.989, 21.271], [3.905, 3.642, 21.203], [4.195, 5.393, 26.645], [2.829, 5.389, 25.17], [9.908, 3.835, 19.423], [0.54, 7.015, 20.947], [1.385, 5.386, 26.692], [4.195, 1.889, 26.644], [9.445, 5.388, 26.642], [1.716, 7.138, 24.88], [5.993, 10.414, 22.086], [9.495, 3.636, 24.683], [6.638, 8.885, 26.689], [8.378, 7.382, 21.025], [6.966, 3.636, 24.88], [8.893, 2.565, 20.643], [5.492, 10.635, 26.27], [4.751, 10.385, 18.927], [4.343, 8.652, 18.039], [6.637, 1.886, 26.692], [10.721, 9.024, 22.638], [1.716, 3.636, 24.882], [1.716, 10.638, 24.881], [8.079, 5.386, 25.166], [8.276, 1.866, 23.075], [2.828, 1.888, 25.17], [9.686, 7.317, 22.592], [3.349, 8.864, 22.977], [8.078, 8.887, 25.166], [4.052, 7.026, 22.524], [3.082, 5.126, 23.054], [5.518, 2.086, 22.894], [4.244, 10.637, 24.686], [5.492, 7.135, 26.27], [6.965, 7.136, 24.879], [4.244, 7.139, 24.685], [8.227, 5.497, 23.075], [8.236, 8.796, 23.105], [1.387, 8.886, 26.693], [8.92, 4.962, 20.716], [3.024, 2.042, 23.014], [9.194, 3.727, 22.501], [5.783, 7.507, 21.771], [10.822, 4.957, 22.734], [1.387, 1.886, 26.693], [4.261, 1.53, 14.378], [6.637, 5.385, 26.691], [3.661, 10.541, 20.601], [10.801, 2.202, 22.636], [3.087, 6.581, 20.75], [6.557, 0.046, 14.897], [8.47, 10.55, 21.09], [6.442, 3.654, 16.163], [2.098, 6.644, 15.987], [10.553, 2.066, 18.351], [6.098, 0.533, 11.408], [10.293, 9.809, 18.133], [4.932, 0.318, 15.327], [4.811, 3.699, 22.64], [4.144, 9.331, 15.056], [1.161, 3.77, 20.399], [1.623, 6.643, 19.664], [2.328, 10.944, 18.325], [6.536, 3.712, 21.524], [9.818, 7.67, 16.369], [8.097, 3.954, 16.151], [6.059, 1.316, 19.624], [6.404, 9.104, 19.407], [3.248, 4.166, 16.019], [2.365, 0.995, 12.023], [6.296, 6.018, 19.398], [8.715, 3.32, 12.781], [1.762, 8.068, 18.812], [6.54, 7.702, 14.168], [0.719, 11.034, 18.859], [8.44, 5.355, 15.208], [7.348, 7.759, 16.828], [3.317, 5.693, 16.688], [4.917, 6.365, 16.451], [0.488, 5.678, 18.685]]}, "run_times": ["melt and quench of 2 cells with the learned potential PET-MAD, 64 runs (175 atoms): 2,248 to 10,662 s each on 4 vCPUs (AMD EPYC, Intel Xeon).", "r²SCAN relaxation, 127 runs (175 atoms): 218 to 2,602 s each on 16 vCPUs (AMD EPYC, Intel Xeon).", "HSE06 single point, 2 runs (175 atoms): 895 to 1,028 s each on 16 vCPUs (AMD EPYC)."]}